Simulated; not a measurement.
{"formula": "Ca4LaIn5", "space_group": "P4/mmm", "property": "plasma frequency and Fermi velocity", "method": {"name": "r²SCAN", "program": "The DFT code and BoltzTraP2 26.3.1", "known_error": "In our tests on 28 metals, its plasma frequencies missed the measured ones by 13% in the median and were mostly too high, most of all in the magnets Fe and FeSn, at 1.7 and 2.6 times the measured."}, "notes": ["BoltzTraP2 interpolated the bands from 507 irreducible k-points. The sums over the Fermi surface are at 300 K, without spin–orbit coupling. The plasma frequency is Drude's, unscreened. All electrons are taken to have one mean free path λ, which isn't calculated. Correlations that make electrons heavier are left out."], "structure": {"cell": {"a": 3.852, "c": 19.42}, "sites": [["Ca", "2g", 0, 0, 0.2055], ["Ca", "2g", 0, 0, 0.4014], ["La", "1a", 0, 0, 0], ["In", "1d", 0.5, 0.5, 0.5], ["In", "2h", 0.5, 0.5, 0.1074], ["In", "2h", 0.5, 0.5, 0.3027]], "relaxed_in": "r²SCAN", "starting_structure": "a calculated one from the Alexandria database"}, "values": {"plasma_frequency_eV": 4.73, "rms_fermi_velocity_1e5_m_per_s": 7.33, "resistivity_times_mean_free_path_1e-16_ohm_m2": 16.9, "lowest_plasma_frequency_eV": 4.19, "highest_plasma_frequency_eV": 4.98, "resistivity_times_mean_free_path_along_best_axis_1e-16_ohm_m2": 15.9, "resistivity_times_mean_free_path_along_worst_axis_1e-16_ohm_m2": 19.4}, "ground_state": {"method": "r²SCAN", "program": "dft", "energy_above_hull_meV_per_atom": 10, "magnetic_order": "none"}, "notes_on_the_results": {"notes": ["The plasma frequency is 4.98 eV in the ab plane and 4.19 along c, with a root mean square of 4.73. On their own k-mesh, these sums have 0.46 states per eV and atom at the Fermi level.", "The resistivity times λ is 15.9 × 10⁻¹⁶ Ω m² in the ab plane and 19.4 along c, with a harmonic mean of 16.9."]}, "run_times": {"this_property": ["r²SCAN single point with band energies (10 atoms, 144 k-points, bands at 44 k-points): 30 s on 4 vCPUs (AMD EPYC).", "r²SCAN single point with band energies, 6 runs (10 atoms, 144 k-points): from 11 s (bands at 98 k-points) to 20 s (bands at 320 k-points) on 16 vCPUs (AMD EPYC), summing to 99 s.", "BoltzTraP2, band interpolation and Boltzmann transport, 4 runs (10 atoms): from 11 s (10 bands, 98 irreducible k-points) to 13 s (10 bands, 200 irreducible k-points) on 4 vCPUs (Intel Xeon), summing to 47 s.", "Together these used 32 vCPU-minutes."]}}